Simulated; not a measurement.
{"series": "The resistance of the (22-45) twin boundary in WC type conductors", "what_changes": "the conductor, and with it any crystal structure and the boundary's lowest form, such as which element lies on its plane", "about": "These values are gathered from the members' own records, and the series may have further members that aren't given here. A pair of members is compared in the methods that have both. The methods disagree on it if two put it in opposite orders, each by more than any stated margin, and it's otherwise too close to tell if one is within that margin. Signs are counted likewise. A percentage is null where the mean size is within the margin. Agreement between methods doesn't show that they're right.", "quantities": [{"quantity": "the specific resistance at 300 K, in fΩ m²", "methods_and_checks": [{"for": ["MoP (WC type)"], "about": "Landauer transmission from plane-wave DFT, in r²SCAN, PBEsol and LAK (the meta-GGA of Lebeda, Aschebrock and Kümmel), across one flat, ordered boundary that r²SCAN relaxed from potentials' proposals. The resistance leaves out the perfect crystals' ballistic one. We found no usable measurement of the resistance of a boundary or fault in such a compound. On elemental metals' clean boundaries this method missed its lab check, as in earlier studies, since real polycrystals resisted up to several times as much."}, {"for": ["TaN (WC type)"], "about": "Landauer transmission from plane-wave DFT, in r²SCAN, PBEsol and LDA, across one flat, ordered boundary that r²SCAN relaxed from potentials' proposals. The resistance leaves out the perfect crystals' ballistic one. We found no usable measurement of the resistance of a boundary or fault in such a compound. On elemental metals' clean boundaries this method missed its lab check, as in earlier studies, since real polycrystals resisted up to several times as much."}], "members": [{"member": "MoP (WC type)", "r²SCAN": 1.95, "PBEsol": 1.88, "LAK": 2.0}, {"member": "TaN (WC type)", "note": "Few or none of the search's random starts led straight to this form, so a lower one may well exist. In r²SCAN, PBEsol and LDA: a crystal has few channels. In PBEsol and LDA: the program warned of lost moment.", "r²SCAN": 71.5, "PBEsol": 60.5, "LDA": 59.3}], "agreement": {"margin": 0.02, "all methods": {"on_each_member's_sign": {"agree": 2, "disagree": 0}, "on_each_pair's_order": {"agree": 1, "disagree": 0}}, "PBEsol against r²SCAN": {"on_each_member's_sign": {"agree": 2, "disagree": 0}, "on_each_pair's_order": {"agree": 1, "disagree": 0}, "mean_difference": -5.54, "mean_absolute_difference_as_percent_of_the_mean_size": 15.1, "mean_absolute_difference_in_changes_between_members_as_percent_of_their_mean_size": 15.7}}}]}